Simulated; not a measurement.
{"formula": "CaCu3Cr2Sb2O12", "space_group": "Pn-3", "property": "infrared spectrum", "method": {"name": "r²SCAN+U (U = 1 eV on Cr), from the harmonic vibrations at Γ and the Born charges, with those charges from Berry phases, and with the electronic permittivity in HSE06", "program": "dft", "known_error": "In our tests of r²SCAN on 200 measured infrared and Raman lines of 41 crystals, half of the frequencies were within 1.6% and nine in ten within 7%, soft ones worst, but no intensity was compared with a measurement; none of those tests was on a magnet."}, "notes": ["In our tests HSE06's electronic permittivity was 5% below the measured one in MnO, and 7 to 25% below PBEsol+U's in four oxides.", "By symmetry, the optical modes are 3Ag + 3Eg + 13Tg, seen in Raman spectra alone; 18Tu, seen in infrared spectra alone; and 5Au + 5Eu, seen in neither.", "Only a few kinds of bond are examined in naming a mode's motion, so it may also stretch others.", "The lines are at their harmonic, transverse frequencies. Stability away from Γ wasn't calculated. Intensities are areas, averaged over directions and for a mole of the formula as it's written. A relative one has the largest as 100, and is null where symmetry forbids the line. Only the main shares of the kinetic energy are given.", "The values leave out spin–orbit coupling.", "The remaining notes are on the crystal's structure and ground state.", "r²SCAN binds monovalent Cu in oxides too weakly against divalent Cu and the metal, by about 0.1 eV for each Cu atom in our test against measurement. So it makes Cu₂O unstable against CuO and Cu, though the real one is stable.", "r²SCAN+U can choose the wrong magnetic order, or give one to a crystal that really has none."], "caution": "The crystal's structure or ground state is in some doubt; see the notes after the results.", "values": {"infrared_active_lines": 18, "strongest_line_cm-1": 527, "its_intensity_km_per_mol": 5176, "total_intensity_km_per_mol": 14477, "highest_polar_longitudinal_frequency_cm-1": 748, "lines": [{"frequency_cm-1": 116, "symmetry": "Tu", "relative_intensity": 2, "raman_active": false, "kinetic_energy": "Sb 47%, O 29%, Ca 15%"}, {"frequency_cm-1": 134, "symmetry": "Tu", "relative_intensity": 0, "raman_active": false, "kinetic_energy": "Cu 50%, Sb 40%"}, {"frequency_cm-1": 156, "symmetry": "Tu", "relative_intensity": 6, "raman_active": false, "kinetic_energy": "Ca 42%, O 27%, Cr 17%"}, {"frequency_cm-1": 156, "symmetry": "Tg", "relative_intensity": null, "raman_active": true, "kinetic_energy": "Cu 96%"}, {"frequency_cm-1": 164, "symmetry": "Tu", "relative_intensity": 2, "raman_active": false, "kinetic_energy": "Cu 40%, Sb 23%, Cr 22%"}, {"frequency_cm-1": 179, "symmetry": "Tg", "relative_intensity": null, "raman_active": true, "kinetic_energy": "Ca 67%, Cu 26%"}, {"frequency_cm-1": 183, "symmetry": "Eu", "relative_intensity": null, "raman_active": false, "kinetic_energy": "Sb 72%, Cr 19%"}, {"frequency_cm-1": 184, "symmetry": "Tg", "relative_intensity": null, "raman_active": true, "kinetic_energy": "Cu 56%, O 37%"}, {"frequency_cm-1": 184, "symmetry": "Tu", "relative_intensity": 3, "raman_active": false, "kinetic_energy": "Cu 61%, Ca 19%, O 15%"}, {"frequency_cm-1": 198, "symmetry": "Au", "relative_intensity": null, "raman_active": false, "kinetic_energy": "Sb 72%, Cr 17%"}, {"frequency_cm-1": 211, "symmetry": "Tg", "relative_intensity": null, "raman_active": true, "kinetic_energy": "Cu 48%, O 30%, Ca 21%"}, {"frequency_cm-1": 224, "symmetry": "Tu", "relative_intensity": 2, "raman_active": false, "kinetic_energy": "Cu 39%, Sb 21%, Cr 17%"}, {"frequency_cm-1": 231, "symmetry": "Tg", "relative_intensity": null, "raman_active": true, "kinetic_energy": "O 92%"}, {"frequency_cm-1": 257, "symmetry": "Tu", "relative_intensity": 5, "raman_active": false, "kinetic_energy": "O 62%, Sb 26%"}, {"frequency_cm-1": 266, "symmetry": "Tg", "relative_intensity": null, "raman_active": true, "kinetic_energy": "O 73%, Cu 25%"}, {"frequency_cm-1": 282, "symmetry": "Tu", "relative_intensity": 20, "raman_active": false, "kinetic_energy": "O 66%"}, {"frequency_cm-1": 282, "symmetry": "Eg", "relative_intensity": null, "raman_active": true, "kinetic_energy": "O 100%"}, {"frequency_cm-1": 284, "symmetry": "Au", "relative_intensity": null, "raman_active": false, "kinetic_energy": "Cr 57%, O 34%"}, {"frequency_cm-1": 297, "symmetry": "Eu", "relative_intensity": null, "raman_active": false, "kinetic_energy": "Cr 56%, O 33%"}, {"frequency_cm-1": 298, "symmetry": "Tu", "relative_intensity": 17, "raman_active": false, "kinetic_energy": "O 58%, Cr 31%"}, {"frequency_cm-1": 329, "symmetry": "Tu", "relative_intensity": 0, "raman_active": false, "kinetic_energy": "Cr 62%, Sb 25%"}, {"frequency_cm-1": 339, "symmetry": "Tg", "relative_intensity": null, "raman_active": true, "kinetic_energy": "O 78%, Cu 21%"}, {"frequency_cm-1": 356, "symmetry": "Tu", "relative_intensity": 5, "raman_active": false, "kinetic_energy": "Cr 42%, Cu 26%, Sb 19%"}, {"frequency_cm-1": 365, "symmetry": "Eu", "relative_intensity": null, "raman_active": false, "kinetic_energy": "O 81%"}, {"frequency_cm-1": 393, "symmetry": "Tu", "relative_intensity": 38, "raman_active": false, "kinetic_energy": "Cr 36%, O 28%"}, {"frequency_cm-1": 422, "symmetry": "Ag", "relative_intensity": null, "raman_active": true, "kinetic_energy": "O 100%"}, {"frequency_cm-1": 431, "symmetry": "Tg", "relative_intensity": null, "raman_active": true, "kinetic_energy": "O 99%", "motion": "stretches Cu–O"}, {"frequency_cm-1": 443, "symmetry": "Tu", "relative_intensity": 4, "raman_active": false, "kinetic_energy": "O 80%", "motion": "stretches Cu–O"}, {"frequency_cm-1": 457, "symmetry": "Au", "relative_intensity": null, "raman_active": false, "kinetic_energy": "O 75%, Cr 15%"}, {"frequency_cm-1": 487, "symmetry": "Tg", "relative_intensity": null, "raman_active": true, "kinetic_energy": "O 87%", "motion": "stretches Cu–O"}, {"frequency_cm-1": 503, "symmetry": "Ag", "relative_intensity": null, "raman_active": true, "kinetic_energy": "O 100%", "motion": "stretches Cu–O"}, {"frequency_cm-1": 516, "symmetry": "Tu", "relative_intensity": 2, "raman_active": false, "kinetic_energy": "O 85%", "motion": "stretches Cu–O"}, {"frequency_cm-1": 527, "symmetry": "Tu", "relative_intensity": 100, "raman_active": false, "kinetic_energy": "O 83%", "motion": "stretches Cu–O"}, {"frequency_cm-1": 540, "symmetry": "Au", "relative_intensity": null, "raman_active": false, "kinetic_energy": "O 89%"}, {"frequency_cm-1": 548, "symmetry": "Tg", "relative_intensity": null, "raman_active": true, "kinetic_energy": "O 95%", "motion": "stretches Cu–O"}, {"frequency_cm-1": 560, "symmetry": "Eg", "relative_intensity": null, "raman_active": true, "kinetic_energy": "O 100%"}, {"frequency_cm-1": 579, "symmetry": "Eu", "relative_intensity": null, "raman_active": false, "kinetic_energy": "O 87%"}, {"frequency_cm-1": 582, "symmetry": "Tg", "relative_intensity": null, "raman_active": true, "kinetic_energy": "O 100%", "motion": "stretches Sb–O"}, {"frequency_cm-1": 610, "symmetry": "Eg", "relative_intensity": null, "raman_active": true, "kinetic_energy": "O 100%", "motion": "stretches Sb–O"}, {"frequency_cm-1": 614, "symmetry": "Tu", "relative_intensity": 0, "raman_active": false, "kinetic_energy": "O 91%", "motion": "stretches Sb–O"}, {"frequency_cm-1": 621, "symmetry": "Au", "relative_intensity": null, "raman_active": false, "kinetic_energy": "O 91%", "motion": "stretches Sb–O"}, {"frequency_cm-1": 626, "symmetry": "Tu", "relative_intensity": 16, "raman_active": false, "kinetic_energy": "O 94%", "motion": "stretches Sb–O"}, {"frequency_cm-1": 635, "symmetry": "Eu", "relative_intensity": null, "raman_active": false, "kinetic_energy": "O 91%", "motion": "stretches Sb–O"}, {"frequency_cm-1": 648, "symmetry": "Tu", "relative_intensity": 58, "raman_active": false, "kinetic_energy": "O 94%", "motion": "stretches Sb–O"}, {"frequency_cm-1": 687, "symmetry": "Tg", "relative_intensity": null, "raman_active": true, "kinetic_energy": "O 99%", "motion": "stretches Sb–O"}, {"frequency_cm-1": 713, "symmetry": "Tg", "relative_intensity": null, "raman_active": true, "kinetic_energy": "O 99%", "motion": "stretches Sb–O"}, {"frequency_cm-1": 724, "symmetry": "Ag", "relative_intensity": null, "raman_active": true, "kinetic_energy": "O 100%", "motion": "stretches Sb–O"}]}, "structure": {"origin_choice": 2, "cell": {"a": 7.458}, "sites": [["Ca", "2a", 0.25, 0.25, 0.25], ["Cu", "6d", 0.25, 0.75, 0.75], ["Cr", "4b", 0, 0, 0], ["Sb", "4c", 0.5, 0.5, 0.5], ["O", "24h", 0.0542, 0.5737, 0.7504]], "relaxed_in": "r²SCAN+U (U = 1 eV on Cr)", "starting_structure": "a calculated one from the Open Quantum Materials Database"}, "ground_state": {"method": "r²SCAN+U", "program": "dft", "energy_above_hull_meV_per_atom": 12, "magnetic_order": "ferrimagnetic"}, "notes_on_the_results": {"notes": ["The Born charges, as means over directions and each element's atoms, are 2.57 for Ca, 1.97 for Cu, 3.34 for Cr, 5.20 for Sb and −2.13 for O. A line's dipole needn't follow from the mean Born charges, since their principal values run from 1.20 to 2.50 for Cu and from −2.98 to −1.45 for O. A flat surface's strongest phonon polariton, at which the permittivity is −1, lies at 724 cm⁻¹, and most of its motion is that of lines of higher frequency than the one at 527 cm⁻¹.", "The remaining notes are on the crystal's structure and ground state.", "The crystal has moments on Cu, which has no U, and in our tests on such compounds the gap in r²SCAN+U was typically a third of HSE06's."]}, "run_times": {"this_property": ["r²SCAN+U finite-difference Γ-point phonons with their ground state (40 atoms, 54 k-points, spin-polarised): 16 min on 16 vCPUs (Intel Xeon).", "r²SCAN+U single point with Berry-phase polarisation, 12 runs (40 atoms, 4×4×4 k-mesh, spin-polarised): 24 s to 3.2 min each on 16 vCPUs (Intel Xeon), summing to 25 min.", "HSE06 single point (40 atoms, 3×3×3 k-mesh, spin-polarised): 81 s on 16 vCPUs (Intel Xeon).", "HSE06 DFPT permittivity and Born charges with their ground state (40 atoms, 3×3×3 k-mesh, further k-points of its own for the field's response, spin-polarised): 20 min on 32 vCPUs (Intel Xeon).", "Together these used 22 vCPU-hours."]}}